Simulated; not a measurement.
{"series": "Permittivity and gap: perovskite SrTiO₃ with n times 1 Mg for Ti and 2 Ta for Ti, in the lowest arrangement found, stress-free", "what_changes": "the share", "about": "These values are gathered from the members' own records, and the series may have further members that aren't given here. A pair of members is compared in the methods that have both. The methods disagree on it if two put it in opposite orders, each by more than any stated margin, and it's otherwise too close to tell if one is within that margin. Signs are counted likewise. A percentage is null where the mean size is within the margin. Agreement between methods doesn't show that they're right.", "quantities": [{"quantity": "1000 over the mean static permittivity"}, {"quantity": "the permittivity between fields of ±1 MV/cm along the most polarisable axis", "methods_and_checks": [{"for": ["n = 0"], "about": "DFT in VASP at 0 K, in small ordered cells, from structures that the learned potential PET-MAD proposed. Each functional has its own relaxations. Of the checks against measurements that bear on such cells, r²SCAN+rVV10 passed none and missed 1, as the members' records say."}, {"for": ["n = 1 in 8 formula units, Sr₈Ti₅MgTa₂O₂₄", "n = 1 in 4 formula units, Sr₄TiMgTa₂O₁₂"], "about": "DFT in VASP at 0 K, in small ordered cells, from structures that the learned potential PET-MAD proposed. Each functional has its own relaxations. Of the checks against measurements that bear on such cells, r²SCAN+rVV10 passed none and missed 1, as the members' records say. A doped cell is one arrangement in one shape of cell, either of which can decide the sign of a change."}], "members": [{"member": "n = 0", "note": "The field switches it in r²SCAN+rVV10 and PBEsol. Its own record lists a doubt.", "r²SCAN+rVV10": 239.0, "LDA": 195.0}, {"member": "n = 1 in 8 formula units, Sr₈Ti₅MgTa₂O₂₄", "note": "As the cell repeats, its added Mg and Ta atoms form endless sheets of sites under 4 Å apart. The field switches it in r²SCAN+rVV10 and PBEsol. Its own record lists a doubt."}, {"member": "n = 1 in 4 formula units, Sr₄TiMgTa₂O₁₂", "note": "Its own record lists a doubt.", "LDA": 94.9}]}, {"quantity": "the gap, in eV", "methods_and_checks": [{"for": ["n = 0"], "about": "DFT in VASP at 0 K, in small ordered cells, from structures that the learned potential PET-MAD proposed. Each functional has its own relaxations, but for the hybrids and any G₀W₀, which are on the r²SCAN+rVV10 structures. Of the checks against measurements that bear on such cells, HSE06 passed 1 and missed none, as the members' records say."}, {"for": ["n = 1 in 8 formula units, Sr₈Ti₅MgTa₂O₂₄", "n = 1 in 4 formula units, Sr₄TiMgTa₂O₁₂"], "about": "DFT in VASP at 0 K, in small ordered cells, from structures that the learned potential PET-MAD proposed. Each functional has its own relaxations, but for the hybrids and any G₀W₀, which are on the r²SCAN+rVV10 structures. Of the checks against measurements that bear on such cells, HSE06 passed 1 and missed none, as the members' records say. A doped cell is one arrangement in one shape of cell, either of which can decide the sign of a change."}], "members": [{"member": "n = 0", "note": "Its own record lists a doubt.", "r²SCAN+rVV10": 2.38, "LDA": 1.98, "HSE06": 3.49, "dielectric-dependent hybrid": 3.42}, {"member": "n = 1 in 8 formula units, Sr₈Ti₅MgTa₂O₂₄", "note": "As the cell repeats, its added Mg and Ta atoms form endless sheets of sites under 4 Å apart. Its own record lists a doubt.", "r²SCAN+rVV10": 2.43, "LDA": 2.05, "HSE06": 3.56, "dielectric-dependent hybrid": 3.68}, {"member": "n = 1 in 4 formula units, Sr₄TiMgTa₂O₁₂", "note": "Its own record lists a doubt.", "r²SCAN+rVV10": 2.13, "LDA": 1.8, "HSE06": 3.2, "dielectric-dependent hybrid": 3.51}], "agreement": {"margin": 0.02, "all methods": {"on_each_member's_sign": {"agree": 3, "disagree": 0}, "on_each_pair's_order": {"agree": 1, "disagree": 1, "too_close_to_tell": 1}}, "LDA against r²SCAN+rVV10": {"on_each_member's_sign": {"agree": 3, "disagree": 0}, "on_each_pair's_order": {"agree": 3, "disagree": 0}, "mean_difference": -0.37, "mean_absolute_difference_as_percent_of_the_mean_size": 16.0, "mean_absolute_difference_in_changes_between_members_as_percent_of_their_mean_size": 23.3}, "HSE06 against r²SCAN+rVV10": {"on_each_member's_sign": {"agree": 3, "disagree": 0}, "on_each_pair's_order": {"agree": 3, "disagree": 0}, "mean_difference": 1.1, "mean_absolute_difference_as_percent_of_the_mean_size": 47.7, "mean_absolute_difference_in_changes_between_members_as_percent_of_their_mean_size": 20.0}, "dielectric-dependent hybrid against r²SCAN+rVV10": {"on_each_member's_sign": {"agree": 3, "disagree": 0}, "on_each_pair's_order": {"agree": 2, "disagree": 1}, "mean_difference": 1.22, "mean_absolute_difference_as_percent_of_the_mean_size": 52.9, "mean_absolute_difference_in_changes_between_members_as_percent_of_their_mean_size": 113.3}}}]}